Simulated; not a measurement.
{"reaction": "YCl2(SH) → YCl2 + SH", "what": "Loss of SH from dichloro(sulfanyl)yttrium as a radical, in the gas", "ligands": {"SH": "sulfanyl"}, "about": "Each species is calculated as one uncharged molecule in vacuum, in its lowest form found, whatever its form in a real solid, liquid or vapour. Molecules are chosen to fill series, and some have never been made.", "series": ["Loss of SH from MCl2(SH) as a radical, in the gas", "Loss of X from YCl2X as a radical, in the gas", "Loss of SH from Y(SH)Z2 as a radical, in the gas"], "method": {"program": "The DFT code, in Gaussian basis sets, with all electrons and scalar relativity (X2C).", "structures": "Shapes, conformers and spins were searched with the learned potential OrbMol-v2. The lowest few of each spin were then relaxed in PBE0-D3(BJ), which also gave the harmonic vibrations. That used x2c-TZVPPall on C and H, and the energies' basis on other atoms.", "energies": "Single points on those structures, each with a search for lower electronic states, in x2c-TZVPPall (quadruple zeta from K on) with added diffuse functions, and with no counterpoise correction. Open shells are unrestricted, and so is a singlet where that lowers it. Each species has the spin that is lowest in ωB97M-V, which is the main method. ωB97M(2) is a double hybrid. Its second-order term can fail badly for a partly filled d shell, above all in the first row.", "CCSD(T)": "On restricted Hartree–Fock orbitals, in x2c-TZVPPall, plus MP2's change on going to x2c-QZVPPall with added diffuse functions. Hf to Hg instead have cc-pwCVTZ-PP and cc-pwCVQZ-PP, with core potentials. The valence is correlated, with any shells just under it, and the rest is frozen. It isn't extrapolated to a complete basis.", "thermal_terms": "An ideal gas at 1 bar, of rigid rotors with PBE0-D3(BJ)'s unscaled harmonic vibrations. The entropy of modes under about 100 cm⁻¹ is damped by Grimme's formula. Only one conformer counts, so entropies and free energies of floppy molecules are rough. All the methods share these terms, and the spin–orbit shift.", "charges_and_bond_orders": "Intrinsic charges and spin populations come from the DFT code's own form of intrinsic atomic orbitals, and bond orders are Wiberg–Mayer indices in similar orbitals.", "spin_orbit_coupling": "Its shift is that of self-consistent two-component PBE0, in a triple-zeta basis with spin–orbit core potentials on heavy atoms. A light degenerate radical has its first-order lowering instead, and a free F, Cl or Br atom has its hydride's shift plus that lowering (an atom's from the DFT code's built-in PBE atom)."}, "check_against_measurements": "This reaction counts as unchecked, as the check had too few cases like it. On 30 measured transition metals' bond enthalpies (nearly all to F, Cl or methyl, and none of them to Zr or Hf), ωB97M-V is off by a mean of 18 kJ/mol (4.8%), and passes the marks that were set beforehand.", "check_of_the_search": "Of 139 random reactions that were searched again, with 2.5 times the effort and other random starts, 0 of 263 species and 2 of 32 saddles came out over 4 kJ/mol lower. The largest fall in a barrier was 41 kJ/mol (13%). The reaction enthalpies moved by a mean of 0.1 kJ/mol (0.04%). That leaves out 1 whose repeat hadn't ended.", "products_less_reactants": {"enthalpy_at_298_K_kJ_per_mol": {"ωB97M-V": 396.4, "PBE0-D3(BJ)": 387.5, "r²SCAN-D4": 389.0, "ωB97M(2)": 385.9, "CCSD(T)": 390.5}, "agreement": "The 5 values agree on its sign. They span 10 kJ/mol, or 3% of ωB97M-V's.", "its_parts_kJ_per_mol": {"ωB97M-V electronic energy": 403.2, "spin–orbit shift": -2.2, "PBE0-D3(BJ) zero-point energy": -6.6, "heating to 298 K": 2.0}, "PBE0-D3(BJ)_entropy_at_298_K_J_per_mol_K": 137, "ωB97M-V_Gibbs_energy_at_1_bar_kJ_per_mol": {"298 K": 355, "500 K": 326, "700 K": 297}, "D3(BJ)_dispersion's_part_of_PBE0's_value_kJ_per_mol": 4.2}, "the_broken_bond_in_PBE0-D3(BJ)": {"ligand": "SH", "distances_Å": {"Y–S": 2.533}, "bond_order": 1.02, "relaxed_force_constant_N_per_m": 161, "ligand's_intrinsic_charge_e": -0.39, "ligand's_Bader_charge_e": -0.66, "electronic_energy_to_part_the_unrelaxed_fragments_kJ_per_mol": 393, "their_relaxation_afterwards_kJ_per_mol": {"the rest": -1, "the ligand": 0}}, "ceilings_on_the_rate": {"method": "A rough ceiling, as no path was searched: the equilibrium constant, times the rate at which the two products would rejoin if every collision of hard spheres 5 Å across did so, and at most kT/h. A barrier to rejoining, a change of spin or the need to line up makes the real rate lower, perhaps by powers of ten. It's the forward rate alone, in the high-pressure limit, so a small molecule at a reactor's pressure can be far slower, and a surface far faster. The rates aren't checked against measurements, and an error of 10 kJ/mol changes one 8-fold at 300 °C. The methods share their entropies, whose error can be tenfold too, and isn't in the spread.", "200 °C": {"log10_of_the_rate_per_s": {"ωB97M-V": -26.6, "PBE0-D3(BJ)": -25.6, "r²SCAN-D4": -25.8, "ωB97M(2)": -25.4, "CCSD(T)": -25.9}, "spread_across_methods_in_powers_of_ten": 1.2, "in_ωB97M-V": {"set_by": "the products' parting", "ΔH_kJ_per_mol": 395, "log10_of_the_prefactor_of_exp(−ΔH/RT)_per_s": 17.1}}, "300 °C": {"log10_of_the_rate_per_s": {"ωB97M-V": -18.9, "PBE0-D3(BJ)": -18.1, "r²SCAN-D4": -18.3, "ωB97M(2)": -18.0, "CCSD(T)": -18.4}, "spread_across_methods_in_powers_of_ten": 1.0, "in_ωB97M-V": {"set_by": "the products' parting", "ΔH_kJ_per_mol": 394, "log10_of_the_prefactor_of_exp(−ΔH/RT)_per_s": 17.0}}, "400 °C": {"log10_of_the_rate_per_s": {"ωB97M-V": -13.6, "PBE0-D3(BJ)": -12.9, "r²SCAN-D4": -13.0, "ωB97M(2)": -12.8, "CCSD(T)": -13.1}, "spread_across_methods_in_powers_of_ten": 0.8, "in_ωB97M-V": {"set_by": "the products' parting", "ΔH_kJ_per_mol": 393, "log10_of_the_prefactor_of_exp(−ΔH/RT)_per_s": 16.9}}}, "species": [{"species": "YCl2(SH)", "name": "dichloro(sulfanyl)yttrium", "formula": "HCl2SY", "spin": "singlet", "starts_relaxed": {"by the learned potential": 24, "by DFT, until clearly higher": 3}, "in_PBE0-D3(BJ)": {"bonds_to_the_centre": [{"ligand": "Cl", "count": 2, "distances_Å": {"Y–Cl": 2.436}, "bond_order": 0.94, "relaxed_force_constant_N_per_m": 190, "ligand's_intrinsic_charge_e": -0.43}, {"ligand": "SH", "count": 1, "distances_Å": {"Y–S": 2.533}, "bond_order": 1.02, "relaxed_force_constant_N_per_m": 161, "ligand's_intrinsic_charge_e": -0.39}], "angles_degrees": {"Cl–Y–Cl": [124], "Cl–Y–S": [117, 119]}, "centre's_charge_e": {"intrinsic": 1.26, "Bader": 2.11}, "dipole_moment_D": 0.54, "highest_filled_level_eV": -7.82, "orbital_gap_eV": 5.15, "zero_point_energy_kJ_per_mol": 27.5, "entropy_at_298_K_J_per_mol_K": 367, "strongest_harmonic_infrared_bands_[cm⁻¹,km/mol]": [[240, 9], [359, 85], [379, 147], [452, 27], [2673, 3]], "atoms_Å": "Y 0.000 0.000 0.000; Cl 0.655 -2.244 -0.683; Cl 1.339 1.996 -0.394; S -2.211 0.305 1.198; H -1.985 1.631 1.282"}}, {"species": "YCl2", "name": "yttrium dichloride", "formula": "Cl2Y", "spin": "doublet", "⟨S²⟩_in_ωB97M-V": 0.75, "starts_relaxed": {"by the learned potential": 8, "by DFT, until clearly higher": 3}, "in_PBE0-D3(BJ)": {"bonds_to_the_centre": [{"ligand": "Cl", "count": 2, "distances_Å": {"Y–Cl": 2.416}, "bond_order": 1.0, "relaxed_force_constant_N_per_m": 193, "ligand's_intrinsic_charge_e": -0.42}], "angles_degrees": {"Cl–Y–Cl": [125]}, "centre's_charge_e": {"intrinsic": 0.84, "Bader": 1.48}, "centre's_intrinsic_spin_population": 1.0, "dipole_moment_D": 3.05, "highest_filled_level_eV": -5.04, "orbital_gap_eV": 2.55, "zero_point_energy_kJ_per_mol": 4.7, "entropy_at_298_K_J_per_mol_K": 309, "strongest_harmonic_infrared_bands_[cm⁻¹,km/mol]": [[350, 23], [376, 106]], "atoms_Å": "Y 0.000 0.000 0.000; Cl 2.415 -0.073 0.029; Cl -1.364 0.538 -1.920"}}, {"species": "SH", "name": "sulfanyl radical", "formula": "HS", "smiles": "[SH]", "spin": "doublet", "⟨S²⟩_in_ωB97M-V": 0.753}], "run_times": ["search over shapes, conformers and spins, with the learned potential OrbMol-v2, 3 runs (2 to 5 atoms): 11 to 21 s each on 4 vCPUs (AMD EPYC).", "PBE0-D3(BJ) relaxations and vibrations, in the DFT code, 3 runs (2 to 5 atoms): 5 to 282 s each on 4 vCPUs (AMD EPYC).", "single points in four functionals, with PBE0's charges and bond orders, in the DFT code, 3 runs (2 to 5 atoms): 8 to 85 s each on 4 vCPUs (AMD EPYC).", "PBE0 single points without and with spin–orbit coupling, in the DFT code, 3 runs (2 to 5 atoms): 4 to 21 s each on 4 vCPUs (AMD EPYC).", "CCSD(T) in a triple-zeta basis, and MP2 in a quadruple-zeta one, in the DFT code, 2 runs (3 to 5 atoms): 23 to 43 s each on 8 vCPUs (AMD EPYC).", "CCSD(T) in a triple-zeta basis, and MP2 in a quadruple-zeta one, in the DFT code (2 atoms): 4 s on 4 vCPUs (AMD EPYC).", "PBE0-D3(BJ) single points of the two unrelaxed fragments, in the DFT code (3 atoms): 11 s on 4 vCPUs (AMD EPYC)."]}